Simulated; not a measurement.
{"material": "amorphous In₆₆Sn₂₄W₁₀ oxide", "family": "amorphous oxide semiconductors", "design": {"base": "In", "second": "W", "second_percent": 10, "third": "Sn", "third_percent": 24, "fourth": null, "fourth_percent": 0}, "nominal_atomic_percent": {"In": 23.83, "O": 63.9, "Sn": 8.66, "W": 3.61}, "method": "One cell of this glass, which learned potentials quenched from the melt and DFT then relaxed. One cell's values scatter about the glass's. Springs kept the hot anions from pairing. So fast a quench leaves more disorder than a real glass has, and the composition may really crystallise or unmix. VASP then calculated the cells in r²SCAN+rVV10 at one k-point, without spin. A cell counts as relaxed if no force is over 0.15 eV/Å. A learned potential proposes how the ions follow a strain or a field, and directions in which it slides are pinned. That can leave one cell's modulus a fifth too high. The moduli are Voigt's averages, an upper bound. Neighbours are counted within 1.32 times the cation's usual distance to its three nearest anions, and their means are over the cations. The mean bond length averages each kind of bond's median. The formation energy is from the elements' crystals and molecules, whose runs had their own cutoff and k-meshes, with no correction. The electrons' responses are plain r²SCAN's. ε∞ is from our DFT code, by perturbation theory on a 3×3×3 mesh, with the cells as VASP had relaxed them. The ions' part of κ is VASP's, with Born charges from a finite field at one k-point. The spectrum is VASP's, of independent electrons on a 3×3×3 mesh, with the empty bands raised by HSE06's shift. Tauc's line is fitted where α is 30,000 to 200,000 per cm, and no gap is given where it ends well below the cells' lowest transitions. The index is at 633 nm, from our DFT code's ε∞, with that spectrum's dispersion.", "check_against_measurements": {"summary": "Against measurements on dense films and bulk glasses of oxides and oxynitrides, this method's mean error, and its root-mean-square error in a change, were: density 1% low and 5% (45 cases); Young's modulus 18% low and 21% (29 cases); index 1% high and 3% (34 cases); dielectric constant κ 3% low and 37% (76 cases); Tauc gap 13% low and 23% (31 cases, and 1 with no value). Over amorphous materials of all sorts, they were 1% high and 2% for 50 bond lengths, and 1% high and 13% for 53 coordination numbers. No formation energy or thermal conductivity was compared. Those cases had ε∞ from VASP's finite field at one k-point, so the index and κ with our DFT code's ε∞ haven't been compared with measurements.", "properties": {"density": {"bar": "met", "least_change_taken_as_resolved": "12%"}, "Young's modulus": {"bar": "missed, with an error in a change of 21% (23% among films), against a bar of 11% and 64% for predicting no change", "least_change_taken_as_resolved": "26%"}, "refractive index": {"bar": "missed, with an error in a change of 4.1% among films, against a bar of 3.5% and 19% for predicting no change", "least_change_taken_as_resolved": "7%"}, "dielectric constant κ": {"bar": "missed, with an error in a change of 37% (45% among films), against a bar of 15% and 90% for predicting no change", "least_change_taken_as_resolved": "57%"}, "mean bond length": {"bar": "missed, with an error in a change of 2.7% among films, against a bar of 2% and 22% for predicting no change", "least_change_taken_as_resolved": "4%"}, "mean coordination number": {"bar": "missed, with an error in a change of 13% (15% among films), against a bar of 10% and 69% for predicting no change", "least_change_taken_as_resolved": "17%"}}}, "atoms_in_the_cell": {"In": 24, "O": 63, "Sn": 9, "W": 3}, "density_g_per_cm3": 6.843, "youngs_modulus_gpa": 110.005, "mean_coordination": 5.75, "mean_bond_length_angstrom": 2.119, "formation_energy_ev_per_atom": -1.828, "static_dielectric_constant": 17.302, "refractive_index": 2.153, "tauc_gap_ev": 2.71, "bulk_modulus_gpa": 111.003, "shear_modulus_gpa": 41.205, "electronic_dielectric_constant": 4.393, "hse06_gap_between_levels_at_gamma_ev": 2.554, "failures": [], "structure_from_the_learned_potential": {"cubic_cell_side_angstrom": 10.957, "positions_angstrom": {"In": [[1.599, 9.665, 2.973], [4.799, 3.858, 1.979], [0.255, 6.69, 5.683], [5.19, 9.672, 9.61], [1.879, 10.048, 9.981], [2.973, 4.585, 4.607], [3.35, 9.065, 6.196], [7.276, 1.421, 1.111], [0.669, 5.728, 2.73], [3.904, 1.706, 10.431], [7.437, 9.077, 1.031], [7.841, 0.232, 3.848], [8.36, 5.423, 2.595], [0.082, 10.134, 6.315], [7.857, 8.608, 6.479], [9.363, 8.178, 3.66], [10.578, 8.042, 0.587], [6.274, 3.176, 4.775], [3.615, 1.148, 4.713], [4.487, 10.004, 1.895], [0.632, 4.442, 7.874], [6.343, 4.424, 10.206], [3.971, 6.958, 1.264], [9.825, 7.548, 8.807]], "O": [[0.683, 10.045, 0.87], [4.855, 0.712, 8.852], [4.343, 2.916, 3.826], [7.877, 1.274, 8.036], [3.456, 3.507, 9.212], [6.05, 4.647, 8.189], [10.104, 0.435, 9.911], [3.107, 7.779, 10.403], [1.398, 3.777, 3.514], [9.081, 2.311, 0.426], [7.078, 6.52, 5.592], [4.554, 7.676, 5.263], [10.068, 8.379, 5.612], [9.428, 9.456, 7.783], [6.653, 9.825, 7.87], [8.861, 10.772, 1.863], [5.734, 2.645, 0.36], [1.737, 9.655, 5.117], [7.277, 2.117, 3.096], [9.797, 6.096, 4.056], [3.753, 10.574, 10.956], [7.738, 9.23, 4.508], [10.583, 2.61, 7.391], [0.776, 8.285, 9.562], [8.423, 4.289, 9.108], [3.141, 0.217, 2.953], [6.16, 7.452, 3.032], [8.911, 8.896, 10.37], [0.428, 3.54, 9.855], [6.999, 10.802, 10.539], [9.939, 2.668, 4.523], [0.281, 7.995, 2.59], [4.213, 5.673, 3.141], [6.385, 10.58, 2.248], [4.617, 5.225, 0.278], [2.326, 4.282, 6.661], [3.26, 8.468, 2.422], [10.122, 6.259, 10.424], [1.766, 6.289, 4.437], [1.664, 1.73, 5.09], [6.581, 4.834, 3.485], [1.653, 7.615, 7.149], [10.148, 5.803, 7.278], [8.649, 7.56, 1.823], [4.852, 4.948, 5.598], [3.098, 2.997, 0.984], [7.69, 4.846, 0.7], [1.146, 10.928, 7.914], [1.701, 5.691, 9.244], [9.452, 0.293, 5.597], [1.811, 1.196, 10.207], [3.95, 6.299, 8.094], [3.517, 9.042, 8.302], [2.014, 5.821, 1.122], [10.135, 4.699, 1.744], [7.943, 3.762, 6.112], [5.54, 8.448, 0.374], [0.467, 2.225, 1.845], [7.019, 1.289, 5.563], [0.163, 0.301, 3.385], [4.854, 2.486, 6.543], [4.605, 10.743, 5.902], [7.899, 7.145, 8.023]], "Sn": [[8.398, 10.541, 9.131], [4.218, 4.253, 7.457], [9.519, 4.31, 10.835], [2.372, 4.399, 10.745], [0.43, 1.568, 8.889], [7.87, 5.271, 7.394], [5.884, 0.788, 7.192], [8.896, 2.009, 6.375], [10.42, 0.742, 1.018]], "W": [[0.488, 2.117, 3.741], [5.617, 6.512, 4.399], [2.599, 7.268, 8.746]]}}, "structure_relaxed_by_dft": {"cubic_cell_side_angstrom": 10.932, "positions_angstrom": {"In": [[1.583, 9.636, 2.972], [4.825, 3.853, 1.969], [0.279, 6.676, 5.668], [5.183, 9.646, 9.592], [1.902, 10.0, 9.992], [2.975, 4.587, 4.584], [3.34, 9.045, 6.194], [7.259, 1.412, 1.093], [0.67, 5.704, 2.731], [3.893, 1.705, 10.416], [7.409, 9.022, 1.043], [7.835, 0.242, 3.838], [8.355, 5.371, 2.593], [0.082, 10.118, 6.291], [7.836, 8.601, 6.451], [9.336, 8.141, 3.658], [10.545, 8.0, 0.586], [6.248, 3.18, 4.763], [3.592, 1.161, 4.729], [4.479, 9.993, 1.93], [0.626, 4.432, 7.864], [6.327, 4.423, 10.162], [3.972, 6.955, 1.257], [9.794, 7.53, 8.77]], "O": [[0.676, 9.998, 0.871], [4.834, 0.714, 8.833], [4.32, 2.916, 3.811], [7.848, 1.282, 8.03], [3.443, 3.495, 9.18], [6.043, 4.647, 8.149], [10.08, 0.433, 9.87], [3.062, 7.813, 10.403], [1.368, 3.767, 3.539], [9.067, 2.302, 0.415], [7.099, 6.522, 5.54], [4.563, 7.671, 5.262], [10.046, 8.351, 5.607], [9.411, 9.438, 7.763], [6.635, 9.802, 7.847], [8.846, 10.741, 1.856], [5.728, 2.643, 0.338], [1.732, 9.624, 5.107], [7.235, 2.129, 3.07], [9.781, 6.056, 4.06], [3.773, 10.557, 0.028], [7.716, 9.212, 4.485], [10.557, 2.596, 7.379], [0.767, 8.263, 9.512], [8.419, 4.271, 9.056], [3.117, 0.231, 2.966], [6.131, 7.476, 2.994], [8.884, 8.865, 10.353], [0.445, 3.518, 9.84], [6.975, 10.764, 10.52], [9.872, 2.639, 4.492], [0.273, 7.963, 2.59], [4.214, 5.676, 3.119], [6.382, 10.551, 2.248], [4.598, 5.22, 0.252], [2.315, 4.29, 6.636], [3.245, 8.451, 2.425], [10.1, 6.232, 10.382], [1.792, 6.302, 4.418], [1.628, 1.702, 5.121], [6.56, 4.83, 3.463], [1.666, 7.612, 7.119], [10.123, 5.798, 7.258], [8.624, 7.506, 1.822], [4.861, 4.96, 5.578], [3.102, 3.0, 1.0], [7.668, 4.831, 0.686], [1.173, 10.895, 7.887], [1.69, 5.688, 9.231], [9.397, 0.276, 5.615], [1.804, 1.174, 10.215], [3.933, 6.281, 8.105], [3.513, 9.036, 8.298], [2.008, 5.822, 1.121], [10.127, 4.668, 1.726], [7.929, 3.769, 6.08], [5.531, 8.392, 0.353], [0.494, 2.184, 1.851], [6.994, 1.295, 5.546], [0.135, 0.272, 3.415], [4.828, 2.488, 6.532], [4.597, 10.714, 5.89], [7.858, 7.14, 8.004]], "Sn": [[8.374, 10.511, 9.111], [4.203, 4.263, 7.433], [9.5, 4.29, 10.793], [2.379, 4.396, 10.726], [0.458, 1.552, 8.863], [7.86, 5.274, 7.358], [5.864, 0.788, 7.176], [8.865, 2.01, 6.369], [10.402, 0.736, 0.998]], "W": [[0.476, 2.093, 3.75], [5.612, 6.516, 4.37], [2.574, 7.273, 8.737]]}}, "run_times": ["r²SCAN response to a field in our DFT code, 4 runs (99 to 103 atoms): 29 to 35 s each on one H100."]}